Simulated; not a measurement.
{"formula": "SrTiSiO5", "space_group": "C2/c", "property": "point defect", "of": {"defect": "Ti on Si's site"}, "method": {"name": "HSE06 supercell at one k-point, with the atoms held where r²SCAN left them after a search in PBEsol, and corrected for its size", "program": "VASP 6.6.1, with our DFT code for the band gap and the permittivities, and pydefect 0.10.1 for the correction"}, "notes": ["Charges from +4 to −2 were calculated, in a supercell of 80 atoms whose images lie 10.0 Å apart. There, at one mean-value k-point, away from Γ, VASP relaxed 20 defect structures with PBEsol, and then, with r²SCAN, the best at each charge that the defect held. A relaxation stops, often at its first step in the second functional, once it is predicted to gain under 4 meV more in the first or 8 meV in the second, and that gain is counted. One that runs out of steps may have up to 50 meV left. The size correction (after Kumagai and Oba) uses a static permittivity of 15 to over 200 by axis.", "VASP then ran HSE06 on five of the defect's structures and on the perfect cell, with the atoms held. Those are the states that were stable in r²SCAN or might become so, with any other spin that lay lowest in PBEsol but that neither of the two could hold, and the hybrid hasn't tested any other charge. The valence-band top is the perfect cell's highest level, moved by r²SCAN's step from its k-point to the true top, and the gap of 4.5 eV is HSE06's by our DFT code.", "Where Ti has a partly filled d or f shell, its levels are less sure, since its structures and spins come from semilocal functionals, and a hybrid too can misplace such a shell.", "An electron that might trap itself beside it wasn't sought. This Ti has no valence electron left to give once the defect's charge is 0, so at +2 the further holes are on the host's atoms. Only the nearest neighbours are listed, so longer bonds may be left out.", "The remaining notes are on the crystal's structure and ground state.", "In a wide-gap oxide of Ti, V, Nb, Ta, Mo or W, the gap in r²SCAN is typically 0 to 15% below the measured edge of absorption, by our tests."], "caution": "Some of these results are doubtful; see the notes after them.", "values": {"host_band_gap_eV": 4.52, "stable_charges": null, "transition_levels": [{"charges": "+3/+2", "above_valence_band_eV": 0.73, "below_conduction_band_eV": 3.79}, {"charges": "+2/0", "above_valence_band_eV": null, "below_conduction_band_eV": null}]}, "structure": {"cell": {"a": 6.701, "b": 8.917, "c": 7.115, "beta": 113.64}, "sites": [["Sr", "4e", 0, 0.3314, 0.25], ["Ti", "4a", 0, 0, 0], ["Si", "4e", 0, 0.6858, 0.25], ["O", "4e", 0, 0.0611, 0.25], ["O", "8f", 0.0929, 0.2091, 0.6133], ["O", "8f", 0.1892, 0.4262, 0.9047]], "relaxed_in": "r²SCAN", "starting_structure": "a calculated one from the Alexandria database"}, "ground_state": {"method": "r²SCAN", "program": "our DFT code", "energy_above_hull_meV_per_atom": 4, "magnetic_order": "none"}, "notes_on_the_results": {"notes": ["The study in r²SCAN has these doubts. A hole traps itself beside it by 0.88 eV, and in the perfect crystal by 0.89 eV, so the defect hardly binds it, and the energy and levels at a charge of +1 aren't counted. Whether a charge more positive than 0 is stable isn't known, since that turns on an energy that this method can't give. The hybrid ran only on its structures, so a level beside a charge of +1 isn't settled here either.", "As the Fermi level rises through the gap, the defect's charge seems to go from +3 to +2, then 0. (+3/+2) lies 0.73 eV above the valence-band top and 3.79 eV below the conduction-band bottom. (+2/0) isn't settled, and came out 0.95 eV above the valence-band top and 3.57 eV below the conduction-band bottom. It takes more than one electron at once, but there the charge +1 lies 0.05 eV higher, so near that a negative U isn't shown. No negative state was found to be stable in the gap.", "Counting from the valence-band top, the study from r²SCAN's energies, in the same gap, has (+3/+2) at 0.82 eV; (+2/+1) at 0.83 eV; (+1/0) at 0.88 eV. That study's energy at a charge of +1 isn't plain r²SCAN's, whose self-interaction tends to spread a carrier. The trapped hole's energy is taken from its orbital, as calculated in the same structure without that carrier. Not all of that study's levels are settled.", "At a charge of 0, it has 4 O at 1.82 Å, where Si had 4 O at 1.64 Å. At a charge of +2, it has 5 O at 1.77 to 2.01 Å, where Si had 4 O at 1.64 Å, and lies 0.9 Å off the site, and one O atom has moved 1.4 Å off its site, and two O have formed a bond of 1.48 Å. At a charge of +3, with one unpaired electron and 85% of the atoms' spin on two O, it has 5 O at 1.75 to 2.09 Å, where Si had 4 O at 1.64 Å, and lies 1.1 Å off the site, and one O atom has moved 1.4 Å off its site, and two O have formed a bond of 1.37 Å.", "At a charge of +3, HSE06 leaves a force of 1.6 eV/Å, net of any in the perfect cell, on an atom, so that state might gain up to some tenths of an eV by relaxing. With self-interaction taken out, the study in r²SCAN traps a hole 0.88 eV from the valence-band top, at a charge of +1. Methods can differ by half an eV or more on such a carrier, even on one structure.", "In the study in r²SCAN, the last hole at a charge of +3 is bound hardly more deeply, if at all, than one that traps itself in the perfect crystal, which gains 0.89 eV with its self-interaction avoided. So it may belong or pass to the host, and that charge may not be stable. In such a compound of Ti, HSE06's gap may be too wide as well as too narrow, and the levels' depths err with it."], "on_the_method": {"known_error": "This sort of defect wasn't checked systematically, but donors' levels deeper than 0.1 eV were 0.3 eV from measured ones on average, and anion vacancies' 0.5 eV."}}, "run_times": {"this_property": ["Our DFT code, r²SCAN single point (16 atoms, 48 k-points): 9 s on 4 vCPUs (AMD EPYC).", "Our DFT code, HSE06 single point with band energies (16 atoms, 30 k-points, bands at 5 k-points): 71 s on 16 vCPUs (AMD EPYC).", "Our DFT code, r²SCAN single point with band energies (16 atoms, 120 k-points, bands at 4 k-points): 14 s on 4 vCPUs (AMD EPYC).", "Our DFT code, r²SCAN DFPT Γ-point phonons, permittivity and Born charges with their ground state (16 atoms, 48 k-points, further k-points of its own for the field's response): 31 s on 16 vCPUs (AMD EPYC).", "Our DFT code, r²SCAN DFPT Γ-point phonons with their ground state (16 atoms, 192 k-points): 63 s on 16 vCPUs (AMD EPYC).", "pydefect, finite-size charge corrections, 29 runs: 2 to 8 s each on 4 vCPUs (Intel Xeon), summing to 95 s.", "Its runs, timed or not, include those on the perfect crystal, and the semilocal search for the defect's structures."]}}